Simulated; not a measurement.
{"defect": "interstitial O", "place": "1.2 Å into the Si₀.₇₅Ge₀.₂₅ from interface 2, strained Si₀.₇₅Ge₀.₂₅(001) under SiO₂", "stack": "SiO₂ on strained Si₀.₇₅Ge₀.₂₅(001)", "series": ["interstitial O in a stack of SiO₂ on strained Si₀.₇₅Ge₀.₂₅(001), by its depth at interface 2, strained Si₀.₇₅Ge₀.₂₅(001) under SiO₂"], "model": "The clean cell has 208 atoms and is 10.9 × 10.9 Å in the plane. It repeats 18 Å of Si₀.₇₅Ge₀.₂₅ and 12 Å of amorphous SiO₂, with no vacuum. In the plane the Si₀.₇₅Ge₀.₂₅ has r²SCAN's lattice constant of Si (a = 5.444 Å). The alloy is ordered, but its atoms that bond to the film's anions are all Si, and so are those that bear H. Its band edges are those of a 16-atom cell of another order, which in r²SCAN lay within 0.06 eV (about 10% of the gap) of the mean of six random 64-atom ones. The film is one small, fully bonded network of about 2.2 g/cm³, which stands in for the glass. The channel's atoms with one, two and three bonds to O number 2, 5 and 2 at interface 1, and 2, 5 and 0 at interface 2. The cell has the bonds of a model of SiO₂ on Si(001). That is one of 48 networks that were annealed by switching bonds under a model of springs, with six H atoms on chosen sorts of site. The learned potential PET-MAD relaxed the lowest, and r²SCAN chose among eight for a low energy, a clean gap, a small field in the channel and a usual density. The cell was aged until 47 anneals and pushes with PET-MAD proposed nothing that r²SCAN put 0.01 eV lower. r²SCAN then relaxed its atoms and its period. A real interface has many local structures, and this is only one. The disorder of so small a cell leaves a built-in field of about 0.5 V/nm in the film, in HSE06, which shifts its levels with depth. The alloy's order has two planes of pure Si and two of half Ge in turn, which a trend with depth will follow. The three planes beside interface 2 have no Ge.", "method": "Plane-wave PAW DFT in our DFT code, with waves that fade out about a cutoff of 510 eV and end at 561, the one k-point (¼, ¼, ¼) and 0.01 eV of Gaussian smearing. The meta-GGA r²SCAN and the screened hybrid HSE06 each relaxed all the atoms, at a fixed lattice. The learned potential PET-MAD, which knows no charge, relaxed 70 starts near this site and proposed 28 forms. Rough neutral single points, and then the relaxed states' orbitals, suggested which charges could be stable with the Fermi level between about -0.2 and 1.2 eV on HSE06's scale below. No charge past ±4 was tried, nor past ±2 in a cell that differs from the clean one only by an O atom or an added H. r²SCAN relaxed the likeliest forms, and some that were built by rule, with the charge +1, 0 or −2. In each charge that it held, it also relaxed any new form among the lowest two that another learned potential found from those forms and 32 or more distortions. That search had two rounds, whose starts and forms are counted together, repeats included. The second had more and other distortions, and handed up to twice as many forms to r²SCAN. HSE06 relaxed the lowest of them and further starts, with the charge +1 or 0. Each charge's lowest state was then solved again, in every functional, with a free spin and a search for lower electronic states. A charge counts only if it stays at the defect. Its periodic images are removed by this study's own solution of Komsa and Pasquarello's model, with a Gaussian charge and a fitted dipole between layers of calculated permittivity, lined up at the far atoms. As a check, HSE06 relaxed each state again in a cell of twice the area, without that search. A layer's band edges are calculated apart, in the same functional on a k-mesh, and lined up by the potential at its inner atoms. They are the bulk material's, and lack a thin layer's confinement, though a monolayer's are those of the lone sheet. A crystal's have r²SCAN's shift from spin–orbit coupling, which nothing else has, and a glass's lie in the tails of its bands. No energy has vibrations or temperature.", "known_errors": "Against 10 measured levels of dangling bonds at Si and SiC under SiO₂, HSE06 was 0.58 eV off on average (28% of the gap). That failed our check, as it did no better between like cases than predicting no change. On Si its +1/0 levels were on average 0.31 eV too low (28%), and its 0/−1 levels 0.13 eV too high (12%). On SiC those of a C adatom over a second-layer C, which may not be the measured centre, were 2.01 eV too high (62%). Against 46 measured levels of main-group defects in bulk crystals, placed in the middle of such stacks' channels, HSE06 gave a value for 43, and was 0.13 eV off on average (7% of the gap). That missed our marks, but beat predicting no change between like cases. Against 24 measured levels of transition metals placed likewise, HSE06 was 0.18 eV off on average (13% of the gap). That passed our check. Against 9 measured levels in insulators, which are less surely assigned, HSE06 gave a value for 7, and was 0.54 eV off on average (8% of the insulator's calculated gap), mostly too low. That missed our marks, but beat predicting no change between like cases. Against 36 measured valence offsets at insulators, HSE06 was 0.73 eV off on average (36% of their size), mostly too low. That missed our marks, but beat predicting no change between like cases. HSE06's isotropic hyperfine couplings were a median of 22% from 9 measured ones. That missed our marks, but beat predicting no change between like cases. A 4×4 k-mesh moved r²SCAN's formation energies of seven defects by up to 0.03 eV (about 1%) in a stack on Si that is 12 Å wide, and a Si vacancy's by 0.18 eV (about 5%) in one of 11 Å. The search for forms had one round unless the method says two, and it can miss a lower one, above all in a glass. After one round, a harder search put some charge over 0.1 eV lower in r²SCAN in 18 of 70 random defects, by 0.55 eV on average (19% of those formation energies) and up to 1.3. After two, a third round did so in 8 of 50 others, by 0.47 eV on average (23% of those formation energies) and up to 1.0. A state with fewer than two unpaired electrons had our DFT code's light search for lower electronic states, and its standard one lowered none of 180 such states. In 139 defects, VASP's r²SCAN levels on the same structures differed by 0.02 eV on average (0.8% of the first layer's HSE06 gap).", "notes": ["None of the other charges that were tried gave HSE06 a deep level in that range. This cell can't show a shallow level."], "conventions": "Edges, levels and orbitals count from each functional's own valence edge of Si₀.₇₅Ge₀.₂₅, where that layer comes nearest to the defect. A formation energy has the Fermi level there, and exchanges atoms with O₂ molecules. Atoms keep their numbers in the clean stack. The near atoms' places count from the defect's centre, with z across the layers. Each is at its periodic image nearest that, so a bond may cross the cell's edge. An IAO charge is an atom's charge in our DFT code's intrinsic atomic orbitals.", "band_edges_eV": {"HSE06": {"Si₀.₇₅Ge₀.₂₅": {"valence": 0.0, "conduction": 0.91}, "amorphous SiO₂": {"valence": -4.39, "conduction": 3.08}}, "HISS": {"Si₀.₇₅Ge₀.₂₅": {"valence": 0.0, "conduction": 1.17}, "amorphous SiO₂": {"valence": -4.91, "conduction": 3.64}}, "TASK": {"Si₀.₇₅Ge₀.₂₅": {"valence": 0.0, "conduction": 0.84}, "amorphous SiO₂": {"valence": -4.13, "conduction": 4.36}}, "r²SCAN": {"Si₀.₇₅Ge₀.₂₅": {"valence": 0.0, "conduction": 0.57}, "amorphous SiO₂": {"valence": -3.77, "conduction": 2.59}}, "G₀W₀ from HSE06, in the bulk crystal, on HSE06's scale, with no like correction to the defect's levels": {"known_error": "G₀W₀'s edges aren't shown to be better than the hybrids'. It has no vertex terms or vibrations, its gap of Si is 1.41 eV, or 26% over the 1.12 measured at room temperature, and a start from r²SCAN made seven crystals' gaps 6 to 15% narrower.", "Si₀.₇₅Ge₀.₂₅": {"valence": -0.55, "conduction": 0.63}}}, "lowest held charges as the Fermi level rises through the gap of Si₀.₇₅Ge₀.₂₅": {"HSE06": ["0"], "HISS": ["0"], "TASK": ["0"], "r²SCAN": ["0"]}, "charge_states": [{"charge": "0", "in_HSE06": {"net_spin_moment_mu_B": 0, "atoms": [{"atom": "O209", "bonds_angstrom": {"Si3": 1.596, "Si11": 1.626}, "bond_angles_degrees": [152.7], "iao_charge": -0.92}, {"atom": "Si3", "bonds_angstrom": {"O209": 1.596, "O205": 1.633, "O160": 1.636, "Si12": 2.354}, "bond_angles_degrees": [99.8, 101.5, 110.2, 111.6, 112.3, 120.3], "iao_charge": 1.47, "iao_charge_in_the_clean_stack": 1.08}, {"atom": "Si11", "bonds_angstrom": {"O209": 1.626, "Si24": 2.331, "Si8": 2.344, "Si19": 2.354}, "bond_angles_degrees": [101.5, 102.4, 103.3, 108.3, 112.1, 126.5], "iao_charge": 0.52, "iao_charge_in_the_clean_stack": -0.14}], "new_bonds_angstrom": {"Si3–O209": 1.6, "Si11–O209": 1.63}, "broken_bonds_angstrom": {"Si3–Si11": 3.13}, "largest_move_of_a_host_atom_angstrom": {"within 5 Å": 0.57, "beyond": 0.27}, "included_correction_for_periodic_images_eV": 0.0, "near_atoms_angstrom": {"O209": [0.0, 0.0, 0.0], "Si3": [1.27, -0.42, -0.86], "Si11": [-0.81, 1.01, 0.99], "O160": [0.57, -0.94, -2.25], "O205": [2.28, 0.84, -1.11], "Si12": [2.27, -1.96, 0.61], "Si24": [-2.0, -0.46, 2.35], "Si8": [-2.51, 1.86, -0.39], "Si19": [0.77, 2.27, 2.2], "O156": [-1.16, -2.84, -1.46], "Si139": [-0.53, -2.04, -2.7], "O185": [-2.17, 2.26, -1.96], "Si16": [-3.26, -1.75, 0.85], "Si4": [3.31, 2.0, -0.55], "Si17": [0.84, -3.21, 2.1], "O154": [-0.22, 3.75, -1.34], "Si6": [-2.11, -3.46, -0.29]}}, "change of HSE06's formation energy in a cell of twice the area, eV": 0.15, "higher_forms_without_the_electronic_search": {"r²SCAN": [{"eV_higher": 0.47, "net_spin_moment_mu_B": 0, "new_bonds_angstrom": {"Si20–O209": 1.63, "Si28–O209": 1.63}, "broken_bonds_angstrom": {"Si20–Si28": 3.2}}, {"eV_higher": 0.62, "net_spin_moment_mu_B": 0, "new_bonds_angstrom": {"Si19–O209": 1.63, "Si28–O209": 1.62}, "broken_bonds_angstrom": {"Si19–Si28": 3.18}}, {"eV_higher": 0.81, "net_spin_moment_mu_B": 0, "new_bonds_angstrom": {"Si15–O209": 1.64, "Si20–O209": 1.64}, "broken_bonds_angstrom": {"Si15–Si20": 3.11}}, {"eV_higher": 1.01, "net_spin_moment_mu_B": 0, "new_bonds_angstrom": {"Si11–O209": 1.63, "Si19–O209": 1.63}, "broken_bonds_angstrom": {"Si11–Si19": 3.11}}]}}], "to_add_to_HSE06's_formation_energies_eV": {"with O from amorphous SiO₂ that is in equilibrium with the element Si": 4.29}, "charges_tried_and_not_held": {"HSE06": {"+1": "a hole lay in the stack's own filled states, wholly or in part"}, "r²SCAN": {"+1": "a hole lay in the stack's own filled states, wholly or in part"}}, "agreement_of_the_functionals": {"formation_energies_of_one_sign": "1 of 1"}, "run_times": ["r²SCAN relaxation in our DFT code, 14 runs (208 to 209 atoms): 37 to 230 s each on 16 vCPUs (AMD EPYC, Intel Xeon).", "search of the defect's forms with the learned potential PET-MAD, 2 runs (209 atoms): 364 to 404 s each on 16 vCPUs (AMD EPYC).", "r²SCAN single point with a search for lower states in our DFT code, 3 runs (208 to 209 atoms): 94 to 266 s each on 16 vCPUs (AMD EPYC, Intel Xeon).", "r²SCAN rough single points on the proposed forms in our DFT code, 5 runs (209 atoms): 47 to 89 s each on 16 vCPUs (AMD EPYC, Intel Xeon, Intel Xeon 6975P-C).", "relaxations with a learned potential, and not DFT, 2 runs (209 atoms): 6 to 8 s each on one shared H100.", "HSE06 relaxation in our DFT code, 3 runs (208 to 209 atoms): 220 to 690 s each on 16 vCPUs (AMD EPYC).", "HSE06 single point with a search for lower states in our DFT code (208 atoms): 34 s on one H100.", "HSE06 single point with a search for lower states in our DFT code (209 atoms): 748 s on 32 vCPUs (Intel Xeon).", "HISS single point with a search for lower states in our DFT code (209 atoms): 516 s on 32 vCPUs (AMD EPYC).", "HISS single point with a search for lower states in our DFT code (208 atoms): 58 s on one H200.", "TASK single point with a search for lower states in our DFT code, 2 runs (208 to 209 atoms): 91 to 139 s each on 16 vCPUs (AMD EPYC).", "HSE06 relaxation in our DFT code (416 atoms): 40 s on one H200.", "HSE06 relaxation in our DFT code (417 atoms): 571 s on 32 vCPUs (AMD EPYC)."]}